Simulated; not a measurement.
{"formula": "Sr4Ni", "space_group": "Pm-3m", "property": "orbital make-up of the electronic states", "method": {"name": "r²SCAN, with Löwdin's projections of the states", "program": "our DFT code", "known_error": "In our tests on 61 crystals, our DFT code and VASP agreed within 0.05 eV on a centre and 1 point on a share nine times in ten, but another choice of orbitals often changes a share by 10 to 60% of itself, and typically moves a centre by 0.1 eV, or by 0.3 for an early metal's d and 0.7 for a metal's p."}, "notes": ["Our DFT code projects the states on free atoms' orbitals, made orthogonal by Löwdin's method, and our own script averages over energy, so counts and shares are approximate.", "A shell's centre is the mean energy of the middle 80% of its filled states, over all its element's atoms, and its marks are the means around their 10% and 90% points. Its count includes its share of the bonds, so a formally empty shell has one too.", "Energies are from the Fermi level, and states are counted down to −12 eV. A shell may have gaps between its marks, so its centre is a mean and needn't be a level. Weight in a distant band can pull a mark far out, and the centre too.", "Densities of states are of both spins, and are converged to about 5%, except beside narrow peaks and in dips. Those at the Fermi level are averaged over about 0.1 eV, so beside a steep edge they take in its tail.", "The rest of the states lies in shells that aren't named, such as most elements' outer s, or in no orbital, as between the atoms. Most metals' empty p shells aren't projected on, so their neighbours' counts and shares take in part of that weight.", "The empty d shell of Sr is projected on for the shares, and not for the counts.", "The d shell of Sr is wide enough to take in part of the neighbours' states, so its weight at the Fermi level can be too high."], "caution": "The crystal's structure or ground state is in some doubt; see the notes after the results.", "structure": {"cell": {"a": 6.016}, "sites": [["Sr", "1a", 0, 0, 0], ["Sr", "3c", 0, 0.5, 0.5], ["Ni", "1b", 0.5, 0.5, 0.5]], "relaxed_in": "r²SCAN", "starting_structure": "a calculated one from the Alexandria database"}, "values": {"filled_shells": {"Ni 3d": {"electrons_per_atom": 9.2, "centre_eV": -1.23, "lower_mark_eV": -1.3, "upper_mark_eV": -1.0}}, "states_at_the_fermi_level_per_eV_per_atom": 0.69, "mean_states_per_eV_per_atom_in_ranges_from_the_fermi_level": {"−1.5 to 0 eV": 1.88, "−0.3 to 0 eV": 0.77, "0 to 0.3 eV": 0.52, "0 to 1.5 eV": 1.28}, "shares_at_the_fermi_level_percent": {"Sr 4d": 74, "Ni 3d": 6, "the rest": 20}, "states_at_the_fermi_level_per_eV_per_atom_of_its_element": {"Sr 4d": 0.63, "Ni 3d": 0.22}}, "ground_state": {"method": "r²SCAN", "program": "our DFT code", "energy_above_hull_meV_per_atom": 62, "magnetic_order": "none"}, "notes_on_the_results": {"notes": ["Within 1.5 eV of the Fermi level the density of states, per eV and atom and averaged over about 0.1 eV, is highest (8.03) at −1.25 eV. It stays above half of that from −1.38 to −1.12 eV. Within 1.5 eV of the Fermi level it is lowest (0.40) at the lower end of that range.", "The remaining notes are on the crystal's structure and ground state.", "Another structure of this formula, one from Alexandria in space group Cmce, lies 18 meV per atom below the crystal."]}, "run_times": {"this_property": ["Our DFT code, r²SCAN single point with density of states, 2 runs (5 atoms, 6×6×6 k-mesh, 11×11×11 k-mesh for the density of states): 14 to 20 s each on 4 vCPUs.", "Of these, the runs added for the analysis of the shells (methods run: r²SCAN) used 56 vCPU-seconds.", "Of these, the runs added for the analysis of the Fermi level (methods run: r²SCAN) used 80 vCPU-seconds.", "A calculation may also rest on runs that weren't added for it."]}}